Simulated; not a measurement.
{"fragment": "HfF", "formula": "HfF", "face": "HfSi(210)", "about": "Part of a network of reactions for the thermal atomic layer deposition of HfSi on itself. The slab was cut from the crystal at rev-vdW-DF2's lattice (a = 6.878, b = 3.778, c = 5.234 Å), and is 6.0 Å thick, with its lowest 42% of atoms held and Si outermost. In rev-vdW-DF2 it had the lowest surface energy of 39 endings of 9 low-index faces that aren't polar, each in its smallest cell, at chemical potentials midway between those of the film's equilibria with its two neighbouring solids. In rev-vdW-DF2's tests of this slab with Cl, CO and an adatom, a finer k-mesh than the energies' moved an energy of adsorption by up to 0.004 eV (0.2%), a wider cell (where the site was the same) by 0.009 eV (0.5%), and more held layers by 0.07 eV (4.1%), where the percentages are of those energies' mean size.", "method": "Plane-wave PAW DFT. rev-vdW-DF2 made the structures and vibrations, from starts that learned potentials proposed, and r²SCAN+rVV10, optB88-vdW and RPBE are single points on those structures. optB88-vdW is close kin to rev-vdW-DF2, so their agreement shows little, and RPBE has no dispersion, so it binds large fragments too weakly. A star marks what is adsorbed. Each fragment is alone in its cell on a clean face, where a film that grows is crowded and rough. Energies are electronic, with no zero-point energy unless they say so. The slab is Hf24Si24, with its lowest 20 atoms held, in a cell of 1.07 nm² by 22.5 Å, with a dipole correction. Its k-mesh is 2×2 shifted for structures and 3×3 for energies, which are extrapolated from a Gaussian smearing of 0.2 eV. Each energy had a search for lower electronic states. rev-vdW-DF2's also tested for a magnet, and the other methods have spin only where it found one. Free molecules and solids were relaxed in rev-vdW-DF2 too, in cells and meshes of their own, and each method has one cutoff for them and the slab. Atoms count as bonded within 1.22 times the sum of their covalent radii plus 0.1 Å, and hollows of different stacking aren't told apart. Wavenumbers are with the slab held still, so by the reduced mass the stretch of a bond to one of its atoms is too low, by up to about half where that atom is much the lighter.", "search": "The learned potential PET-MAD relaxed 40 starts, which were made by docking it at random sites. It then tried 16 changes to the lowest. Another learned potential relaxed 48 more starts. DFT relaxed 2 of the proposed structures.", "known_errors": ["Against 9 binding energies of H, O and small molecules on Ru, Rh and Ir, derived from measurements, the mean absolute error was 0.33 eV (29% of the mean size) in rev-vdW-DF2, 0.49 (43%) in r²SCAN+rVV10, 0.33 (29%) in optB88-vdW and 0.29 (25%) in RPBE. In rev-vdW-DF2, all of them were too strong. RPBE's error is mostly that of NH₃ and two alkanes, which it binds too weakly or not at all. In rev-vdW-DF2, 7 differences between them of over 0.2 eV (0.61 on average) were 25% off, and 100% had the right sign. So rev-vdW-DF2 missed our pass mark (0.2 eV and 25%, with differences under 50% off and 85% right in sign). Trends between faces are barely tested. No measured case had a halogen, a precursor or a large ligand, or was on Mo or a compound.", "In all 26 whole reactions that were checked against tabulated enthalpies (of metal halides, carbonyls and RuO₄), all four methods put the way from the gaseous precursor to the film too far uphill, by a mean 1.6 to 1.9 eV a molecule (47% to 57% of the mean size). Their spread doesn't show this error, and how it's shared among the steps is unknown.", "A random 75 early fragments were searched again, about three times as hard and from another seed. In rev-vdW-DF2 that found a state over 0.1 eV lower (3% of a mean formation energy) in 6 of them, by at most 0.8 eV. The larger ones among them had had about 50 to 65 starts on PET-MAD, where later ones have 112."], "formation_energy_eV": {"reaction": "Hf(solid) + HF(g) → HfF* + 0.5 H2(g)", "rev-vdW-DF2": -1.26, "r²SCAN+rVV10": -1.23, "optB88-vdW": -1.32, "RPBE": -1.15, "range": "0.17 eV, 14% of their mean size (0.09 eV without RPBE)", "signs": "agree"}, "in_rev-vdW-DF2": {"bonded": "Hf to 4 Hf and 2 Si", "bonds_to_the_slab_Å": {"Hf1–Si(s)": [2.59, 2.83], "Hf1–Hf(s)": [3.15, 3.2, 3.29, 3.77]}, "own_bonds_Å": {"Hf1–F2": 1.92}, "bader_charge_e": 0.46, "bader_charges_e": {"Hf1": 1.17, "F2": -0.71}, "work_function_eV": {"clean": 4.4, "with_it": 4.79}, "d_band_centre_of_the_bonded_atoms_when_clean_eV": 1.42, "largest_move_of_a_slab_atom_Å": 0.4, "wavenumbers_cm-1": "36 49 77 98 128 601", "poses_and_their_eV_above_it_on_the_structures_mesh": [["Hf to 4 Hf and 2 Si", 0.0], ["Hf to 4 Hf and 2 Si; F to 1 Hf", 0.05]], "structure_Å": "Hf1 0.00 0.00 1.46; F2 0.51 0.31 3.29; Si(s) -0.33 -0.05 -1.11; Hf(s) -2.98 -0.01 -0.85; Hf(s) 2.07 1.13 -0.82; Hf(s) -0.85 2.47 -0.39; Hf(s) 1.50 -2.05 -0.40; Si(s) -1.22 -2.13 0.06"}, "run_times": ["a search for a fragment's poses with the learned potential PET-MAD (50 atoms): 78 s on 16 vCPUs (AMD EPYC).", "relaxations with a learned potential, and not DFT (50 atoms): 10 s on one shared H100.", "rev-vdW-DF2 relaxation of a slab, 3 runs (48 to 50 atoms): 69 to 210 s each on 16 vCPUs (AMD EPYC, Intel Xeon).", "rev-vdW-DF2 single point on a slab, with a search for lower electronic states, 4 runs (48 to 50 atoms): 25 to 595 s each on 16 vCPUs (AMD EPYC, Intel Xeon).", "r²SCAN+rVV10 single point on a slab, with a search for lower electronic states, 2 runs (48 to 50 atoms): 74 to 90 s each on 16 vCPUs (AMD EPYC).", "optB88-vdW single point on a slab, with a search for lower electronic states, 2 runs (48 to 50 atoms): 50 to 53 s each on 16 vCPUs (AMD EPYC).", "RPBE single point on a slab, with a search for lower electronic states, 2 runs (48 to 50 atoms): 24 to 48 s each on 16 vCPUs (AMD EPYC, Intel Xeon).", "rev-vdW-DF2 force constants of an adsorbate by finite differences in the DFT code (50 atoms): 512 s on 16 vCPUs (Intel Xeon)."]}